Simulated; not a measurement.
{"formula": "MgZr2Cu2", "space_group": "P4/mbm", "property": "electric field gradients and quadrupole couplings", "method": {"name": "r²SCAN", "program": "dft", "known_error": "In our tests on 74 crystals, none a known magnet or with a U, 83 quadrupole couplings lay typically 10% from the measured ones, but small ones can be far off, and in four salts with nearly degenerate d orbitals Fe's Mössbauer splittings were mostly 1.6 to 3 times too large."}, "notes": ["The gradients are for atoms at rest. Vzz is the tensor's principal value of largest size. A coupling is the size of eQVzz/h, for the isotope's tabulated quadrupole moment Q (Stone, IAEA, INDC(NDS)-0833, 2021).", "The gradients are those of the magnetic state, whose order, uneven filling of the orbitals or slight distortion can give a site a gradient or an asymmetry that the structure's symmetry forbids. Where it makes a site's atoms differ, the largest is given. An NQR line leaves out the hyperfine field of that order, which would split it."], "caution": "Some of these results are doubtful; see the notes after them.", "values": {"sites": {"Mg": {"Vzz_1e21_V_per_m2": 0.97, "asymmetry": 0.1, "isotope": "25Mg", "quadrupole_coupling_size_MHz": 4.65, "highest_NQR_line_MHz": 1.39}, "Zr": {"Vzz_1e21_V_per_m2": 4.82, "asymmetry": 0.8, "isotope": "91Zr", "quadrupole_coupling_size_MHz": 20.5, "highest_NQR_line_MHz": 5.61}, "Cu": {"Vzz_1e21_V_per_m2": -2.37, "asymmetry": 0.87, "Vzz_axis": "at right angles to c (towards a neighbouring Cu)", "isotope": "63Cu", "quadrupole_coupling_size_MHz": 12.6, "highest_NQR_line_MHz": 7.06}}}, "structure": {"cell": {"a": 7.35, "c": 3.343}, "sites": [["Mg", "2a", 0, 0, 0], ["Zr", "4h", 0.1709, 0.6709, 0.5], ["Cu", "4g", 0.3766, 0.8766, 0]], "relaxed_in": "r²SCAN", "starting_structure": "a calculated one from the Alexandria database"}, "ground_state": {"method": "r²SCAN", "program": "dft", "energy_above_hull_meV_per_atom": 16, "magnetic_order": "antiferromagnetic", "kind_of_order_is_decided_in_this_method": false}, "notes_on_the_results": {"notes": ["By Löwdin's projections, Cu's d orbitals hold 9.63 electrons, and dxy + dx²−y² − (dxz + dyz)/2 − dz² is +0.02, with z along the axis of Vzz. These counts move charge from anions to cations, so they compare only between sites with like neighbours, and to about 0.03 electron. A positive imbalance makes Vzz more positive, but uneven p orbitals, which aren't counted, often outweigh it.", "At Mg and Zr, a coarser mesh of k-points may change the gradient by up to a quarter, or by 0.04 × 10²¹ V/m² where it is small.", "Where the asymmetry is near 1, Vzz's sign and axis say little.", "The remaining notes are on the crystal's structure and ground state.", "The crystal lies 16 meV per atom above another structure of this formula, one built by analogy with a form of Zr₂Cu₂In, in space group P4_2/mnm.", "The magnetic order is undecided, since the lowest states are too close to rank with confidence. DFT often gives a metal weak moments that the real one lacks, so this one's may not be real.", "In its magnetic order, a distortion strains the crystal by up to 0.2%, which is averaged out in the structure that is given."]}, "run_times": {"this_property": ["r²SCAN single point with electric field gradients, 2 runs (10 atoms, spin-polarised): 3.4 min (1,008 k-points) and 5.9 min (2,176 k-points) on 16 vCPUs (Intel Xeon).", "r²SCAN single point (10 atoms, 500 k-points, spin-polarised): 2.1 min on 16 vCPUs (Intel Xeon).", "Together these used 3.0 vCPU-hours."]}}